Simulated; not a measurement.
{"formula": "CsErSiS4", "space_group": "P2_12_12_1", "property": "large polarons", "method": {"name": "r²SCAN+rVV10, by Fröhlich's model and Feynman's solution of it, from the band masses, the Born charges and the vibrations at Γ, with the response to a field in r²SCAN", "program": "our DFT code", "known_error": "In our tests on six simple semiconductors and halides, the electrons' coupling lay within 20% of the value that follows from measurements in five (listed by Devreese, arXiv:cond-mat/0004497) and was half of it in CuCl (whose measured phonon we took from memory), and holes, edges of d or f bands and compounds of Pb, Bi or Po weren't tested; none of those tests used our PAW files with 4f in the core."}, "notes": ["With 4f held in the core, the band edges are those of the other electrons, and the real crystal may have a 4f level between them.", "Masses are in electron masses, at the polar phonons' energy from each band edge, and α is the Fröhlich coupling. The model leaves out short-range forces, which can trap a carrier whatever its α.", "Here k is in the reciprocal vectors of the cell that is given.", "The remaining notes are on the crystal's structure and ground state.", "Er is calculated as trivalent, with its 4f electrons held in the core, so their moment and levels are left out. Its PAW file is pslibrary's, regenerated with an added f projector that was set by agreement with VASP.", "The gap in r²SCAN+rVV10 is usually too narrow, but the 4f levels that are left out, above all Pr's and Tb's, can really lie inside a wide gap, and make the real one narrower still."], "caution": "Some of these results are doubtful; see the notes after them.", "values": {"electron_frohlich_coupling": 4.25, "electron_polaron_binding_meV": 110, "electron_polaron_mass_m_e": null, "hole_frohlich_coupling": 4.47, "hole_polaron_binding_meV": 116, "hole_polaron_mass_m_e": null, "mean_longitudinal_polar_phonon_meV": 25}, "structure": {"cell": {"a": 6.267, "b": 6.633, "c": 17.537}, "sites": [["Cs", "4a", 0.001, 0.0102, 0.0309], ["Er", "4a", 0.2078, 0.5186, 0.7281], ["Si", "4a", 0.2098, 0.0205, 0.3324], ["S", "4a", 0.0571, 0.5155, 0.0955], ["S", "4a", 0.0641, 0.7465, 0.8528], ["S", "4a", 0.1021, 0.2459, 0.8437], ["S", "4a", 0.1055, 0.0769, 0.2196]], "relaxed_in": "r²SCAN+rVV10", "starting_structure": "a measured one from the Crystallography Open Database"}, "ground_state": {"method": "r²SCAN+rVV10", "program": "our DFT code", "energy_above_hull_meV_per_atom": 0, "magnetic_order_without_4f_moments": "none"}, "notes_on_the_results": {"notes": ["ε∞ is 4.33 and ε₀ is 9.00, and 1/ε∞ − 1/ε₀, as a mean over directions, is 0.118. The longitudinal polar modes that screen most lie between 11 and 70 meV. One mean stands for them only roughly.", "Electrons, at the zone-boundary point k = (0.5, 0, 0.5): the conductivity mass is 1.5, and α uses ⟨√m⟩² = 2.1, over 2 bands. Summed over the polar modes, α is 4.25, and with a mean phonon of 24 meV the length √(ħ/2mω) is 8.6 Å. The polaron is bound by 110 meV, and its mass is 12. With the band's anisotropy, the coupling is taken to add to the polaron's mass as α = 6.26 would in a round band. The bands' mixing, which is left out, would make the polaron heavier. By direction and band, the masses run from about 0.79 to 80 or more, so one mass stands for them only roughly. The polaron's mass counts as no value, since at so strong a coupling it rises steeply with any error in α, and the carrier may trap itself.", "Holes, at a point near k = (0.33, 0, 0): the conductivity mass is 1.8, and α uses ⟨√m⟩² = 2.3, over 2 bands. Summed over the polar modes, α is 4.47, and with a mean phonon of 24 meV the length √(ħ/2mω) is 8.2 Å. The polaron is bound by 116 meV, and its mass is 15. With the band's anisotropy, the coupling is taken to add to the polaron's mass as α = 6.26 would in a round band. The bands' mixing, which is left out, would make the polaron heavier. By direction and band, the masses run from about 0.85 to 22 or more, so one mass stands for them only roughly. The polaron's mass counts as no value, since at so strong a coupling it rises steeply with any error in α, and the carrier may trap itself. At the zone-boundary point k = (0.5, 0, 0.5) the valence bands are within 0.05 eV of this edge, which a parabola with that conductivity mass wouldn't be, so the holes' values are rough.", "The lowest vibration at Γ, at 19 cm⁻¹, is too near zero to tell whether the crystal would distort."]}, "run_times": {"this_property": ["Our DFT code, r²SCAN+rVV10 finite-difference Γ-point phonons with their ground state (28 atoms, 18 k-points): 37 min on 16 vCPUs (AMD EPYC).", "Our DFT code, r²SCAN DFPT permittivity and Born charges with their ground state (28 atoms, 18 k-points, 4×4×4 k-mesh for the field's response in a reduced basis): 6.0 min on 16 vCPUs (AMD EPYC).", "Our DFT code, r²SCAN+rVV10 single point with band energies, 2 runs (28 atoms, 18 k-points): 30 s (bands at 56 k-points) and 86 s (bands at 99 k-points) on 16 vCPUs.", "Our DFT code, r²SCAN+rVV10 single point with band energies (28 atoms, 18 k-points, bands at 1 k-point): 47 s on 4 vCPUs (Intel Xeon).", "Together these used 12 vCPU-hours."]}}